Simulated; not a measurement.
{"material": "amorphous SiO₂/largely crystalline HfO₂ with an oxide layer of 50% Yb and 50% Zr, at 3.6×10¹⁴ cations/cm²", "family": "thinner and thicker dipole layers between amorphous silica and largely crystalline hafnia", "design": {"dopant": "Zr", "codopant": "Yb", "share": 50, "cations": 4}, "added_cations_1e14_per_cm2": {"Yb": 1.81, "Zr": 1.81}, "method": "Learned potentials made this structure. NEP89 quenched the two films, and PET-MAD relaxed them, and then, with every mass set to 25 u, melted the middle of the stack at 5000 K, held it at 3200 K for 4.5 ps, cooled it to 1400 K in 9 ps and then to 100 K, and relaxed it. r²SCAN in VASP at 420 eV (PAW, Γ point, dipole correction) then relaxed it for up to 12 steps, towards 0.12 eV/Å. Atoms tagged 0 stayed where the potentials put them, and those tagged 2 moved as one body. A threshold shift is the vacuum step of a blank, which is the same stack with a layer of HfO₂, less this stack's. The learned potential is poor for open 4f shells, so it melted Lu in place of Yb, and only the DFT relaxation tells the two apart. There Yb is trivalent, with its 4f electrons held in the core, so their levels are left out of the gap. Our DFT code has no PAW file of Eu, Gd or Yb with 4f in the core, so VASP calculated these cells. The undoped ones are our DFT code's. The blank's layer has as many cations as this one. What HSE06 adds to the blank is taken from a blank with eight. No cell was tested for whether bonds still join the silica to the hafnia.", "check_against_measurements": "At this dose the method failed its check. With La, Al and Y, mean shifts from the blank were 0.165 V off, where predicting no shift gives 0.166, though the three came out in the measured order. From the stack with no layer, which wasn't the check's zero, they were 0.05 V off. The measured values were interpolated or scaled from other doses, and the other elements and quantities are unchecked at this one. No measured shift was compared for Yb. No measured shift was compared for Zr.", "limits": "There is no silicon channel, gate metal or fixed charge, and the layer was put at the interface by hand. The potentials have no explicit long-range electrostatics. PET-MAD's energies favour large dipoles more than r²SCAN's do, so it probably exaggerates differences between layers. The slab's free faces can set its gap. The melt's height is fixed by an assumed volume for each oxide, which the added thickness mostly repeats.", "note": "This is one small glass. Its step scatters from glass to glass by 0.6 to 1.2 V, depending on the layer, so only the mean of many is a prediction. A state's shares are of its weight inside VASP's PAW spheres, and another division would give other shares.", "zero_of_the_shifts": "The blank only adds HfO₂ to HfO₂, which should shift nothing, yet its vacuum step lies 0.21 ± 0.05 V from that of the stack with no layer, for an unknown cause. So the zero of these shifts is unsure by about that much, and those from the blank were mostly more negative than the measured ones. This layer's mean shift is negative from the blank and positive from the stack with no layer, so the calculation doesn't show which way it moves a threshold.", "threshold_shift_of_all_cells_V": {"mean": -0.121, "standard_error": 0.069, "cells": 128, "mean_from_the_stack_with_no_layer": 0.092}, "r2SCAN": {"vacuum_step_hafnia_less_silica_eV": -1.937, "slab_gap_eV": 4.256, "highest_filled_state_shares": {"O": 0.97, "Si": 0.01, "Hf": 0.0, "Yb": 0.02, "Zr": 0.0}, "lowest_empty_state_shares": {"O": 0.14, "Si": 0.0, "Hf": 0.84, "Yb": 0.0, "Zr": 0.01}, "threshold_shift_V": 0.277, "largest_force_left_eV_per_angstrom": 0.504, "dopants": {"Yb": {"effective_coordination_number": 5.25, "oxygen_bond_angstrom": 2.199, "share_of_its_oxygens_on_Si": 0.83, "share_of_its_oxygens_on_Hf": 0.5}, "Zr": {"effective_coordination_number": 5.02, "oxygen_bond_angstrom": 2.06, "share_of_its_oxygens_on_Si": 0.55, "share_of_its_oxygens_on_Hf": 0.64}}, "Si_O_Si_bridges": 42, "oxygens_on_one_Si": 12, "O_O_bonds": 0}, "structure_from_the_learned_potentials": {"cell_angstrom": [10.5, 10.5, 28.0], "elements": "O Si O O O O Si O O O Si O O O Si O O Si O Si O Si O O O Si O Si Si O Si Si O O O O Si O O O O O Si O O O O O Si Si Si Si O O O O O O O O Si O O Si Si Si O O Si O Si O O Hf O Hf Hf Hf Hf O Hf O Hf Hf O O Hf O Hf O Hf O Hf O O Hf O O O Hf O Hf O O O O O O O O O O Hf O O O O O O O O O O O Hf Hf Hf O Hf O O Hf O O O O Hf O Hf O Hf O O O Yb O O Zr O O Zr O O Yb O", "tags": "01010000100110100100010101110100001000111101111011010101101111101001001111221122122112121211222211111221222112212122211112221221111212111222212111111111111", "positions_angstrom": [[2.121, 7.28, 5.311], [6.465, 9.429, 9.851], [10.264, 1.556, 8.046], [6.006, 2.593, 12.957], [2.691, 8.242, 7.8], [8.355, 8.876, 6.866], [4.831, 10.38, 6.195], [0.05, 10.174, 6.085], [3.909, 10.488, 12.441], [6.27, 8.581, 8.433], [0.687, 0.964, 6.822], [8.049, 4.147, 12.257], [1.647, 2.549, 9.859], [10.127, 7.461, 5.682], [9.166, 0.345, 14.0], [0.096, 8.623, 8.098], [5.405, 4.219, 6.461], [4.9, 5.135, 10.205], [1.073, 3.748, 7.651], [0.381, 2.865, 8.805], [3.674, 9.359, 5.616], [8.549, 0.488, 11.156], [3.021, 3.514, 5.788], [8.276, 10.407, 12.692], [0.8, 4.905, 5.327], [1.396, 4.809, 13.209], [6.783, 6.759, 12.958], [3.986, 9.651, 13.828], [0.868, 6.426, 5.895], [1.792, 3.518, 12.228], [1.425, 3.586, 6.076], [3.498, 0.993, 8.417], [4.831, 1.484, 5.721], [4.603, 10.494, 7.787], [3.93, 2.265, 11.259], [6.742, 6.724, 6.704], [9.913, 8.779, 6.636], [4.023, 2.496, 8.019], [3.146, 0.368, 9.86], [9.721, 6.773, 11.748], [10.071, 0.913, 11.099], [7.986, 9.986, 10.012], [6.857, 8.356, 6.948], [3.382, 4.548, 10.232], [0.985, 8.538, 12.424], [9.854, 3.65, 9.726], [4.797, 6.333, 11.303], [1.055, 6.288, 7.513], [0.767, 7.205, 11.53], [5.568, 7.463, 12.187], [1.317, 7.613, 8.403], [1.029, 8.74, 14.04], [0.813, 2.128, 5.672], [2.5, 9.328, 14.363], [2.126, 0.716, 7.565], [10.408, 9.888, 14.389], [1.689, 6.072, 12.269], [6.137, 9.443, 5.952], [5.994, 4.03, 10.662], [1.303, 7.356, 10.008], [4.194, 0.679, 11.045], [7.774, 1.975, 11.085], [1.913, 4.874, 14.707], [5.452, 5.758, 7.074], [6.83, 3.166, 11.734], [3.242, 7.932, 6.283], [4.287, 6.706, 6.467], [5.598, 0.261, 10.325], [4.372, 2.923, 6.476], [5.309, 5.519, 8.681], [2.707, 3.235, 10.859], [6.175, 8.427, 11.061], [4.417, 1.918, 18.744], [7.702, 5.576, 16.972], [2.66, 3.309, 20.668], [4.411, 4.723, 21.154], [4.415, 5.73, 17.501], [9.806, 3.299, 18.51], [4.41, 9.97, 21.167], [6.165, 5.835, 20.874], [6.194, 8.262, 18.522], [9.659, 3.306, 20.672], [0.91, 4.721, 21.154], [2.655, 8.328, 18.497], [2.715, 4.594, 17.146], [2.66, 0.583, 20.871], [9.722, 8.445, 18.602], [4.409, 8.597, 22.639], [0.969, 0.589, 17.427], [7.906, 3.348, 22.626], [4.319, 0.44, 17.279], [6.043, 1.637, 16.879], [9.661, 2.055, 22.256], [2.66, 8.557, 20.684], [4.407, 3.351, 22.625], [0.911, 9.969, 21.167], [2.639, 1.737, 16.975], [8.194, 7.196, 18.171], [8.006, 1.935, 18.548], [9.549, 3.442, 15.219], [4.409, 7.17, 18.912], [7.912, 4.721, 21.157], [0.91, 6.155, 22.685], [7.88, 9.63, 19.038], [4.411, 0.912, 22.684], [6.157, 3.311, 20.67], [6.158, 8.558, 20.684], [0.924, 4.405, 19.083], [7.955, 4.468, 18.828], [0.911, 0.911, 22.686], [0.913, 3.35, 22.624], [8.032, 0.372, 15.201], [2.661, 7.302, 22.263], [4.425, 4.423, 19.074], [7.916, 6.155, 22.687], [9.66, 0.578, 20.876], [6.162, 0.584, 20.873], [0.782, 7.276, 18.054], [9.94, 4.716, 16.894], [6.165, 9.678, 17.146], [0.962, 9.682, 19.063], [9.662, 5.833, 20.869], [9.658, 8.555, 20.682], [4.41, 6.156, 22.683], [6.168, 3.009, 18.516], [7.909, 9.969, 21.169], [6.161, 2.059, 22.254], [9.69, 9.911, 17.203], [2.64, 3.137, 18.555], [0.892, 1.9, 18.895], [9.693, 1.887, 13.814], [2.661, 2.06, 22.253], [4.374, 9.682, 18.952], [2.659, 5.835, 20.869], [10.111, 2.097, 16.694], [2.57, 9.76, 17.102], [7.836, 0.365, 17.314], [7.911, 0.91, 22.689], [9.662, 7.301, 22.263], [0.911, 8.596, 22.639], [6.162, 7.304, 22.265], [3.012, 7.091, 16.786], [7.906, 8.595, 22.64], [5.978, 4.399, 17.049], [9.942, 2.928, 11.659], [10.282, 4.49, 13.416], [7.723, 3.191, 15.475], [8.515, 5.912, 13.096], [6.074, 6.87, 16.967], [4.691, 0.1, 14.97], [1.338, 6.041, 16.357], [0.73, 7.425, 14.95], [8.465, 5.735, 15.096], [6.331, 1.654, 14.737], [4.711, 8.261, 13.327]]}, "structure_after_r2SCAN": {"cell_angstrom": [10.5, 10.5, 28.0], "elements": "O Si O O O O Si O O O Si O O O Si O O Si O Si O Si O O O Si O Si Si O Si Si O O O O Si O O O O O Si O O O O O Si Si Si Si O O O O O O O O Si O O Si Si Si O O Si O Si O O Hf O Hf Hf Hf Hf O Hf O Hf Hf O O Hf O Hf O Hf O Hf O O Hf O O O Hf O Hf O O O O O O O O O O Hf O O O O O O O O O O O Hf Hf Hf O Hf O O Hf O O O O Hf O Hf O Hf O O O Yb O O Zr O O Zr O O Yb O", "tags": "01010000100110100100010101110100001000111101111011010101101111101001001111221122122112121211222211111221222112212122211112221221111212111222212111111111111", "positions_angstrom": [[2.121, 7.28, 5.311], [6.528, 9.384, 9.836], [10.264, 1.556, 8.046], [6.225, 2.626, 13.038], [2.691, 8.242, 7.8], [8.355, 8.876, 6.866], [4.831, 10.38, 6.195], [0.05, 10.174, 6.085], [4.215, 10.483, 12.443], [6.27, 8.581, 8.433], [0.687, 0.964, 6.822], [8.206, 4.122, 12.141], [1.708, 2.512, 9.774], [10.127, 7.461, 5.682], [9.654, 0.086, 13.832], [0.096, 8.623, 8.098], [5.405, 4.219, 6.461], [4.984, 5.067, 10.2], [1.073, 3.748, 7.651], [0.381, 2.865, 8.805], [3.674, 9.359, 5.616], [8.687, 0.4, 11.056], [3.021, 3.514, 5.788], [8.588, 10.295, 12.615], [0.8, 4.905, 5.327], [1.554, 4.59, 13.092], [7.003, 6.695, 12.902], [4.361, 9.647, 13.819], [0.868, 6.426, 5.895], [1.916, 3.317, 12.138], [1.425, 3.586, 6.076], [3.498, 0.993, 8.417], [4.831, 1.484, 5.721], [4.603, 10.494, 7.787], [4.073, 2.227, 11.171], [6.742, 6.724, 6.704], [9.913, 8.779, 6.636], [4.023, 2.496, 8.019], [3.209, 0.33, 9.874], [10.04, 6.845, 11.907], [10.187, 0.857, 10.875], [8.069, 9.891, 9.967], [6.857, 8.356, 6.948], [3.453, 4.508, 10.214], [1.664, 8.34, 12.43], [9.9, 3.678, 9.738], [4.942, 6.228, 11.343], [1.055, 6.288, 7.513], [1.091, 7.117, 11.557], [5.74, 7.371, 12.182], [1.317, 7.613, 8.403], [1.573, 8.549, 14.035], [0.813, 2.128, 5.672], [2.856, 9.462, 14.426], [2.126, 0.716, 7.565], [10.744, 9.475, 14.212], [1.934, 5.863, 12.22], [6.137, 9.443, 5.952], [6.074, 3.932, 10.62], [1.406, 7.295, 9.989], [4.328, 0.638, 11.003], [7.873, 1.874, 11.127], [1.94, 4.367, 14.634], [5.452, 5.758, 7.074], [6.962, 3.142, 11.718], [3.242, 7.932, 6.283], [4.287, 6.706, 6.467], [5.707, 0.243, 10.25], [4.372, 2.923, 6.476], [5.309, 5.519, 8.681], [2.813, 3.144, 10.757], [6.23, 8.398, 11.056], [5.176, 1.535, 18.577], [8.431, 5.2, 16.752], [3.436, 2.859, 20.471], [5.187, 4.273, 20.957], [5.155, 5.348, 17.336], [10.541, 2.915, 18.341], [5.186, 9.52, 20.97], [6.941, 5.385, 20.676], [6.937, 7.856, 18.344], [10.435, 2.856, 20.475], [1.686, 4.271, 20.957], [3.434, 7.934, 18.347], [3.451, 4.218, 16.909], [3.436, 0.133, 20.674], [10.443, 8.068, 18.417], [5.185, 8.147, 22.442], [1.746, 0.201, 17.28], [8.682, 2.898, 22.429], [5.087, 0.073, 17.144], [6.83, 1.287, 16.772], [10.437, 1.605, 22.058], [3.436, 8.107, 20.487], [5.183, 2.901, 22.427], [1.688, 9.519, 20.97], [3.392, 1.36, 16.83], [8.944, 6.804, 18.006], [8.802, 1.546, 18.345], [10.466, 3.08, 15.09], [5.153, 6.761, 18.764], [8.688, 4.271, 20.96], [1.686, 5.705, 22.487], [8.638, 9.222, 18.862], [5.187, 0.462, 22.487], [6.934, 2.861, 20.473], [6.934, 8.108, 20.487], [1.683, 4.006, 18.865], [8.681, 4.039, 18.694], [1.687, 0.461, 22.488], [1.689, 2.9, 22.427], [8.626, 0.24, 15.102], [3.437, 6.852, 22.066], [5.167, 4.018, 18.88], [8.692, 5.705, 22.49], [10.436, 0.128, 20.679], [6.939, 0.134, 20.676], [1.522, 6.879, 17.955], [10.55, 4.421, 16.737], [6.9, 9.296, 16.978], [1.709, 9.271, 18.88], [10.438, 5.383, 20.672], [10.435, 8.105, 20.485], [5.186, 5.706, 22.486], [6.94, 2.647, 18.352], [8.685, 9.519, 20.972], [6.937, 1.609, 22.057], [10.436, 9.571, 17.033], [3.396, 2.745, 18.353], [1.65, 1.503, 18.732], [10.299, 1.585, 13.648], [3.437, 1.61, 22.056], [5.168, 9.259, 18.799], [3.435, 5.385, 20.671], [10.942, 1.766, 16.53], [3.373, 9.392, 17.01], [8.558, -0.029, 17.152], [8.687, 0.46, 22.492], [10.438, 6.851, 22.066], [1.687, 8.146, 22.442], [6.938, 6.854, 22.068], [3.743, 6.712, 16.654], [8.682, 8.145, 22.443], [6.691, 3.996, 16.86], [10.018, 2.833, 11.598], [10.437, 4.344, 13.258], [8.568, 3.188, 15.299], [8.761, 5.865, 13.082], [6.789, 6.477, 16.846], [5.28, -0.015, 14.896], [2.007, 5.716, 16.309], [1.489, 7.202, 14.944], [8.958, 6.0, 15.03], [6.997, 1.658, 14.702], [4.895, 8.168, 13.339]]}, "run_times": ["melt and quench of 2 cells with the learned potential PET-MAD, 64 runs (155 atoms): 2,494 to 3,785 s each on 4 vCPUs (AMD EPYC, Intel Xeon).", "r²SCAN relaxation in VASP, 128 runs (155 atoms): 905 to 5,719 s each on 16 vCPUs (AMD EPYC, Intel Xeon).", "HSE06 single point in VASP, 4 runs (155 atoms): 1,157 to 1,692 s each on 16 vCPUs (AMD EPYC, Intel Xeon)."]}